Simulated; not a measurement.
{"property": "migration barrier, by several methods", "host": "HfZrO4", "host_structure": "ordered ferroelectric", "defect": "interstitial C", "charge": -2, "unpaired_electrons": 0, "definition": "The highest point of the lowest path that was found on which the guest can travel without end in at least one direction, counted from the defect's lowest form (a form is a relaxed local minimum), at a fixed charge and spin. As for diffusion in equilibrium, the path needn't pass through that form, though a guest that starts there has to get out of it first. The guest may take a host atom's site while that atom stays beside it (within 3.3 Å for the lowest form, unless the path has a lower one, and about 4.7 Å on the way, or 0.3 Å more in the larger cell). It leaves out the energy to form the defect, and any trapping at others. That path is r²SCAN's, for travel along [1 0 0]. A rough first look in r²SCAN tried the charges +4, +2, 0 and −2. This one was taken as the lowest of those over part of the gap. It needn't be the stable one at a given Fermi level.", "in_every_method": "The structures are r²SCAN's, in fixed supercells on the host's r²SCAN lattice, and the other methods' values are at those. A method shares the doubts of those that it builds on. There is no zero-point, thermal or spin–orbit term, and the two functionals have no added dispersion term. The values are for supercells with no spin polarisation, and a state with opposite moments on two parts of the defect can be lower. A charged cell has a uniform background, and no correction, which would nearly cancel in a barrier.", "check_against_measurements": "The only measured barriers of interstitials in oxides were of H, Li and He in TiO₂, SnO₂ and In₂O₃. The methods agreed far better with each other than with those. The search can miss a lower form or path, which no later method would mend, and a measured barrier can include trapping or be along a harder direction.", "methods": [{"method": "r²SCAN", "program": "dft", "how": "Plane-wave PAW DFT, on the host's r²SCAN lattice, with the supercell fixed and all atoms free. Forms were relaxed from many starts and joined by climbing-image elastic bands, in r²SCAN at 420 eV, in 96 sites with one mean-value k-point. The search then went on from its low forms and hops in 240 sites with the Γ point. In all it took 184 relaxations and 147 bands in r²SCAN. r²SCAN's barrier is from single points on the deciding structures, at 520 eV with one mean-value k-point. Those runs were made earlier, and aren't among the times below.", "known_error": "It missed 5 measured barriers in oxides by 0.42 eV on average (at worst 1.16 too low).", "barrier_eV": 1.27}, {"method": "HSE06", "program": "dft", "how": "r²SCAN's value, plus the change from r²SCAN to HSE06 in self-consistent single points, in 96 sites at 520 eV with one mean-value k-point.", "known_error": "It missed 5 measured barriers in oxides by 0.44 eV on average (at worst 1.17 too low).", "barrier_eV": 1.45}, {"method": "RPA+ on r²SCAN's orbitals", "program": "dft", "how": "r²SCAN's value, plus the change from r²SCAN to exact exchange with random-phase correlation and a local short-range correction, evaluated once on r²SCAN's orbitals. That is for the whole cell of 96 sites at 500 eV, without the cores' correlation, at the one k-point (½, ½, 0).", "known_error": "It missed 5 measured barriers in oxides by 0.47 eV on average (at worst 1.16 too low). Another k-point moved its change by up to 0.24 eV in a test with a small gap, and by 0.03 or less in four others.", "barrier_eV": 1.11, "each_run_with_its_scf": ["45.3 minutes on 32 vCPUs, with 34 GiB", "41.0 minutes on 32 vCPUs, with 34 GiB"]}, {"method": "RPA+ on HSE06's orbitals", "program": "dft", "how": "HSE06's value, plus the change from HSE06 to exact exchange with random-phase correlation and a local short-range correction, evaluated once on HSE06's orbitals. That is for the whole cell of 96 sites at 500 eV, without the cores' correlation, at the one k-point (½, ½, 0).", "known_error": "It missed 5 measured barriers in oxides by 0.47 eV on average (at worst 1.16 too low). Other k-points moved its change by up to 0.05 eV in five hops in Si and Ge.", "barrier_eV": 1.14, "each_run_with_its_scf": ["77.8 minutes on 60 vCPUs, with 48 GiB", "49.8 minutes on 60 vCPUs, with 48 GiB"]}, {"method": "CCSD(T) embedded in RPA+", "program": "dft", "how": "The value in RPA+ on HSE06's orbitals, plus the change when coupled cluster with singles, doubles and perturbative triples replaces it for a region around the defect, in the same cell and at the same k-point. It keeps about 8 to 11 virtual natural orbitals for each occupied one, with an MP2 correction for more. The rest of the crystal stays in RPA+.", "known_error": "It missed 5 measured barriers in oxides by 0.46 eV on average (at worst 1.13 too low). A larger region or more virtual orbitals moved it by up to 0.03 eV in five simple closed-shell hops.", "why_null": "It wasn't run, since a region of whole shells, with all the nearest neighbours of the atoms that change, would have over about 48 occupied orbitals, the limit that was set for these machines' memory.", "barrier_eV": null}], "structures": {"about": "r²SCAN's places in the smaller cell, in Å, of the atoms near the change, at the minimum and then at the saddle, where like atoms are paired by nearness. The saddle needn't lie beside the minimum, so the arrows needn't show a single hop, and an atom's periodic image may be nearer to the guest than the place that is shown.", "unit_cell_ang": [[5.079, 0.0, 0.0], [0.0, 5.051, 0.0], [-0.016, 0.0, 5.266]], "supercell_ang": [[0.032, 0.0, -10.531], [0.016, -10.103, -5.266], [-10.141, 0.0, -5.266]], "atoms": ["C 0.00 0.00 0.00 → 2.13 -2.58 -0.02", "O 3.07 -2.38 -0.54 → 4.01 -2.07 -0.77", "O -0.73 0.85 0.83 → -0.12 0.04 0.00", "O 0.48 -2.50 0.65 → 0.33 -2.48 0.56", "Zr 3.77 -4.06 -1.40 → 3.77 -4.02 -1.31", "Zr 3.81 -1.40 1.25 → 3.74 -1.40 1.15", "Hf 1.22 -1.35 -1.00 → 1.10 -1.19 -1.14", "Zr -1.33 0.97 -1.35 → -1.37 1.03 -1.43", "Hf 1.26 0.97 1.58 → 1.19 0.99 1.56", "Hf 1.22 -4.09 1.58 → 1.46 -4.00 1.50", "Zr -1.30 -1.30 1.21 → -1.38 -1.37 1.22", "Hf 6.33 -1.37 -1.07 → 6.19 -1.43 -1.01", "O -2.76 -0.05 0.14 → -2.64 0.02 0.17", "O 5.60 -3.06 -1.95 → 5.82 -3.20 -1.92", "O -2.26 2.14 2.20 → -2.03 1.96 2.06", "O -0.01 -0.49 2.75 → -0.08 -0.40 2.59", "O 0.72 2.83 0.74 → 0.53 2.69 0.67", "O 5.63 -2.38 0.67 → 5.86 -2.27 0.86", "O 2.61 -0.01 0.21 → 2.44 0.13 0.08", "O 5.09 -0.01 -0.02 → 5.03 0.11 0.08", "O 3.04 -3.09 2.08 → 3.34 -3.17 2.16", "O -2.05 2.75 -0.55 → -2.02 2.73 -0.56", "O -0.03 -0.37 -2.68 → -0.13 -0.29 -2.76", "O 5.04 -0.40 -2.65 → 5.01 -0.37 -2.62", "O 2.49 -5.06 0.18 → 2.57 -5.25 0.24", "O 3.04 -3.08 -3.17 → 3.06 -3.08 -3.14", "O 0.51 -3.04 -1.97 → 0.38 -2.93 -2.10", "O 2.48 -0.38 -2.43 → 2.44 -0.39 -2.50", "O 0.49 2.06 -1.97 → 0.54 1.99 -1.95", "Zr -1.27 3.63 1.24 → -1.31 3.69 1.24", "O 0.45 2.01 3.28 → 0.49 1.98 3.30", "O -2.61 -0.33 2.81 → -2.66 -0.41 2.81", "Zr -1.32 0.98 3.85 → -1.37 0.96 3.86", "Zr 3.76 0.98 -1.38 → 3.75 0.98 -1.38", "O -2.13 -2.41 -0.52 → -2.09 -2.33 -0.57", "O 5.05 -5.05 -0.02 → 5.07 -5.00 0.06", "Hf -3.90 0.99 1.58 → -3.88 0.96 1.59", "O -0.04 -5.09 -0.02 → 0.03 -5.08 -0.07"]}, "run_times": ["r²SCAN single point, in the DFT code, 2 runs (97 atoms): 10 to 11 s each on 16 vCPUs (AMD EPYC).", "HSE06 single point, in the DFT code, 2 runs (97 atoms): 58 to 61 s each on 16 vCPUs (AMD EPYC).", "RPA+ single point on r²SCAN's orbitals, in the DFT code, 2 runs (97 atoms): 2,460 to 2,717 s each on 32 vCPUs (AMD EPYC).", "RPA+ single point on HSE06's orbitals, in the DFT code, with no result, 2 runs (97 atoms): 890 to 933 s each on 32 vCPUs (AMD EPYC).", "RPA+ single point on HSE06's orbitals, in the DFT code, 2 runs (97 atoms): 2,990 to 4,672 s each on 60 vCPUs (Intel Xeon)."]}